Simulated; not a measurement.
{"formula": "C18H12", "space_group": "P2_1/c", "property": "refractive index and optical absorption", "method": {"name": "r²SCAN+rVV10 by independent particles, moved to HSE06's gap, without excitons, local fields, phonons or spin–orbit coupling", "program": "dft", "known_error": "In our tests on three crystals of molecules or rare-gas atoms the refractive index was 6 to 9% too high, partly because their relaxed cells are denser than the measured ones."}, "notes": ["Local fields, which are strong in a molecule or a molecular ion, would lower the index most along its bonds, and can halve the birefringence.", "The onsets rest on HSE06's gap, which is too narrow in such crystals, and leave out excitons, which lower a real edge and so take back much of that error, or reverse it. In our two tests, that gap lay 0.3 and 0.4 eV above the measured edge of absorption.", "Coordinates of k are in the reciprocal axes of the conventional cell."], "caution": "The crystal's structure or ground state is in some doubt; see the notes after the results.", "values": {"refractive_index_at_long_wavelengths": 2.1, "electronic_permittivity": 4.42, "refractive_index_at_589_nm": 2.61, "refractive_index_at_589_nm_by_polarisation": {"at 8° from c": 1.7, "along b": 2.11, "nearly perpendicular to the bc plane": 3.62}, "birefringence_at_long_wavelengths": 0.946, "birefringence_at_589_nm": 1.919, "abbe_number": null, "onset_of_direct_absorption_at_1_per_μm_eV": 2.35, "onset_above_band_gap_eV": 0.2, "onset_of_direct_absorption_at_10_per_μm_eV": 2.35, "direct_absorption_at_589_nm_per_μm": 0, "efficiency_of_an_ideal_solar_cell_0.5_μm_thick_by_direct_absorption_percent": 13.1}, "structure": {"cell": {"a": 11.647, "b": 6.378, "c": 7.698, "beta": 91.25}, "sites": [["C", "4e", 0.0526, 0.0486, 0.5012], ["C", "4e", 0.0769, 0.2566, 0.4338], ["C", "4e", 0.1641, 0.5323, 0.07], ["C", "4e", 0.19, 0.1983, 0.9561], ["C", "4e", 0.1987, 0.7154, 0.1533], ["C", "4e", 0.247, 0.1262, 0.5404], ["C", "4e", 0.3141, 0.7399, 0.2045], ["C", "4e", 0.361, 0.1017, 0.5908], ["C", "4e", 0.3944, 0.584, 0.1737], ["H", "4e", 0.0148, 0.1399, 0.8737], ["H", "4e", 0.1401, 0.6586, 0.682], ["H", "4e", 0.2323, 0.055, 0.9185], ["H", "4e", 0.3398, 0.6174, 0.7713], ["H", "4e", 0.423, 0.2242, 0.565], ["H", "4e", 0.4833, 0.6066, 0.2139]], "relaxed_in": "r²SCAN+rVV10", "starting_structure": "a measured one from the Crystallography Open Database"}, "ground_state": {"method": "r²SCAN+rVV10", "program": "dft", "energy_above_hull_meV_per_atom": 199, "magnetic_order": "none"}, "notes_on_the_results": {"notes": ["Every transition is moved up by 0.57 eV, which makes the least direct gap 2.35 eV, as in HSE06. The band gap in HSE06 is 2.15 eV, and without phonons nothing is absorbed between the two.", "The transition across r²SCAN+rVV10's least direct gap, at a point near k = (0, 0.08, 0), is weak: its Kane energy 2|p|²/m is 0.91 eV, as a mean over polarisations. The first transition at that point whose mean Kane energy is 1 eV or more lies 0.28 eV higher. But absorption is strong just above that gap, so the transition across the least direct gap doesn't describe the edge.", "Some polarisation reaches 1 per μm at 2.35 eV, and at 2.45 eV all of them do, a spread of 0.10 eV. The first polarisation lies nearly perpendicular to the bc plane and the last at 5° from c, 90° apart.", "Up to 9 eV, the mean ε₂, smoothed by 0.1 eV, has 7 peaks, of which the lowest in energy and the most prominent are 7.8 at 2.5 eV, 5.4 at 3.1 eV, 5.9 at 4.8 eV and 4.4 at 5.8 eV.", "The mean index doesn't rise from 656 nm to 486, where it is 2.41 and 2.08, so it has no Abbe number.", "Sunlight (AM1.5G) offers 11.4 mA/cm² above the band gap of 2.15 eV, of which a film 500 nm thick on a mirror, with no reflection at its front, absorbs 7.7 by direct transitions. With only the radiative loss of a perfect absorber with that gap, a film's efficiency would be 13.1%.", "The remaining notes are on the crystal's structure and ground state.", "Its volume ends 7% smaller and its cell's c ends 7% shorter than in the measured structure from which it began. The calculation leaves out thermal and zero-point expansion.", "Another structure of this formula, one from the Materials Project in space group C2/c, whose strongest bonds, judged by their lengths, form chains, lies 51 meV per atom below the crystal.", "In our tests on crystals of molecules, so narrow a gap in r²SCAN+rVV10 was typically 25 to 40% narrower than HSE06's, which may itself be too narrow."]}, "run_times": {"this_property": ["HSE06 single point with band energies (60 atoms, 18 k-points, bands at 8 k-points): 39 s on 32 vCPUs (Intel Xeon).", "r²SCAN+rVV10 single point with independent-particle optics (60 atoms, 36 k-points, 18-point k-mesh for the optics, 225 bands, k·p interpolation between the k-points): 17 s on 16 vCPUs (AMD EPYC).", "r²SCAN+rVV10 single point with independent-particle optics (60 atoms, 36 k-points, 1 k-point for the optics, 77 empty bands): 13 s on 16 vCPUs (AMD EPYC).", "Together these used 29 vCPU-minutes."]}}